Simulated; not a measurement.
{"formula": "Rb2NaAl6F21", "space_group": "C2", "property": "point defect", "of": {"defect": "Mg on Na's site"}, "method": {"name": "DD-RSH-CAM supercell at one k-point, with the atoms held where r²SCAN left them after a search in PBEsol, and corrected for its size", "program": "VASP 6.6.1, with our DFT code for the band gap and the permittivities, and pydefect 0.10.1 for the correction", "known_error": "Seventeen donors' levels were 0.19 eV from measured ones on average, but the six deeper than 0.1 eV were 0.4 off and the worst 1.7."}, "notes": ["This Mg has its usual valence at a charge of +1, so at −1 the last electrons may be trapped on the host's atoms beside it, or lie in its own 3s shell. Only the nearest neighbours are listed, so longer bonds may be left out.", "In our tests on seven alkali halides, DD-RSH-CAM's gap was within 0.45 eV of the measured one in five, and 0.8 and 1.3 eV too wide in the two fluorides. So this gap may be too wide, and levels may lie nearer one edge or both than is given.", "The remaining notes are on the crystal's structure and ground state.", "The gap of a halide in r²SCAN is typically 25 to 35% too narrow, by our tests."], "caution": "Some of these results are doubtful; see the notes after them.", "values": {"host_band_gap_eV": 14.58, "stable_charges": [1, -1], "further_charges_may_be_stable": true, "transition_levels": [{"charges": "+1/-1", "above_valence_band_eV": 13.52, "below_conduction_band_eV": 1.06}]}, "structure": {"cell": {"a": 12.044, "b": 6.976, "c": 10.148, "beta": 113.19}, "sites": [["Rb", "4c", 0.1369, 0, 0.9066], ["Na", "2a", 0, 0.4787, 0], ["Al", "4c", 0.0635, 0.4653, 0.6909], ["Al", "4c", 0.1867, 0.7162, 0.3069], ["Al", "4c", 0.1867, 0.2156, 0.3099], ["F", "2b", 0, 0.5127, 0.5], ["F", "4c", 0.0347, 0.6492, 0.2863], ["F", "4c", 0.0525, 0.2841, 0.3395], ["F", "4c", 0.1076, 0.224, 0.1252], ["F", "4c", 0.1231, 0.4226, 0.8757], ["F", "4c", 0.1454, 0.9649, 0.3118], ["F", "4c", 0.1401, 0.7172, 0.12], ["F", "4c", 0.1603, 0.2835, 0.6642], ["F", "4c", 0.1754, 0.6498, 0.7119], ["F", "4c", 0.2305, 0.7047, 0.4989], ["F", "4c", 0.2308, 0.4658, 0.3133]], "relaxed_in": "r²SCAN", "starting_structure": "a calculated one from the Open Quantum Materials Database"}, "ground_state": {"method": "r²SCAN", "program": "our DFT code", "energy_above_hull_meV_per_atom": 1, "magnetic_order": "none"}, "notes_on_the_results": {"notes": ["By its imaginary polar vibration the perfect crystal would distort at 0 K, and these numbers are for the undistorted form.", "Charges from +1 to −1 were calculated, in a supercell of 90 atoms whose images lie 10.1 Å apart. There, at one mean-value k-point, away from Γ, VASP relaxed eleven defect structures with PBEsol, and then, with r²SCAN, the best at each charge that the defect held. A relaxation stops, often at its first step in the second functional, once it is predicted to gain under 4 meV more in the first or 8 meV in the second, and that gain is counted. One that runs out of steps may have up to 50 meV left. The size correction (after Kumagai and Oba) uses a static permittivity taken as 4.8 to 11.7 by axis. In our DFT code's perturbation theory with r²SCAN a polar vibration is imaginary, at 25i cm⁻¹, so the crystal has no static permittivity of its own, and that vibration is taken as real and very soft.", "VASP then ran DD-RSH-CAM on three of the defect's structures and on the perfect cell, with the atoms held. Those are the states that were stable in r²SCAN or might become so, and the hybrid hasn't tested any other charge. The valence-band top is the perfect cell's highest level, moved by r²SCAN's step from its k-point to the true top, and the gap of 14.6 eV is DD-RSH-CAM's by our DFT code. DD-RSH-CAM's share of exact exchange falls from 100% at short range to 54% at long range, which is the inverse of the crystal's electronic permittivity, and is half way between at 0.3 Å.", "As the Fermi level rises through the gap, the defect's charge goes from +1 to −1. (+1/−1) lies 13.52 eV above the valence-band top and 1.06 eV below the conduction-band bottom. It takes more than one electron at once, but there the charge 0 lies 0.01 eV higher, so near that a negative U isn't shown.", "Counting from the valence-band top, the study from r²SCAN's energies, in HSE06's gap of 9.6 eV, has (+1/0) at 8.55 eV. That puts (+1/0) 1.01 eV below HSE06's conduction-band bottom. That study's energy at a charge of 0 isn't plain r²SCAN's, whose self-interaction tends to spread a carrier. The trapped electron's energy is taken from its orbital, as calculated in the same structure without that carrier. Not all of that study's levels are settled.", "At a charge of +1, it has 6 F at 2.02 to 2.07 Å, where Na had 6 F at 2.27 to 2.34 Å. At a charge of −1, it has 4 F at 2.07 to 2.41 Å, where Na had 6 F at 2.27 to 2.34 Å (of which 2 F are now 2.82 to 3.07 Å away), and lies 0.3 Å off the site.", "With self-interaction taken out, the study in r²SCAN traps an electron 1.01 eV from the conduction-band bottom, at a charge of 0. Methods can differ by half an eV or more on such a carrier, even on one structure.", "At a charge of −1 the extra electrons spread widely from each of the search's usual starting structures that settled in PBEsol, whose conduction band lies too low. So four distorted starting structures were relaxed again at a k-point where that band lies 0.80 eV higher. The lowest structure that kept those electrons localised was relaxed in r²SCAN at the usual k-point, and kept them there too.", "No starting structure put a second electron into the first one's distortion, so a state with two may lie lower than any here, which would deepen its level or add one."]}, "run_times": {"this_property": ["Our DFT code, r²SCAN DFPT permittivity and Born charges with their ground state (30 atoms, 24 k-points, further k-points of its own for the field's response): 18 s on 16 vCPUs (Intel Xeon).", "Our DFT code, RPA@r²SCAN dielectric matrix at one q-point with its ground state (30 atoms, 3 k-points, 1,635 empty bands, 150 eV screening cutoff): 2.2 min on 16 vCPUs (Intel Xeon).", "Our DFT code, DD-RSH-CAM single point (30 atoms, 15 k-points): 2.0 min on 16 vCPUs (Intel Xeon).", "Our DFT code, DD-RSH-CAM's screened stand-in single point with band energies (30 atoms, 15 k-points, bands at 1 k-point): 1.9 min on 16 vCPUs (Intel Xeon).", "Our DFT code, r²SCAN single point (30 atoms, 24 k-points): 16 s on 4 vCPUs (Intel Xeon).", "Our DFT code, HSE06 single point with band energies (30 atoms, 15 k-points, bands at 1 k-point): 95 s on 16 vCPUs (Intel Xeon).", "Our DFT code, r²SCAN single point with band energies (30 atoms, 63 k-points, bands at 4 k-points): 8 s on 16 vCPUs (AMD EPYC).", "Our DFT code, r²SCAN DFPT Γ-point phonons, permittivity and Born charges with their ground state (30 atoms, 24 k-points, further k-points of its own for the field's response): 1.7 min on 16 vCPUs (Intel Xeon).", "pydefect, finite-size charge corrections, 20 runs: 2 to 5 s each on 4 vCPUs, summing to 50 s.", "Its runs, timed or not, include those on the perfect crystal, and the semilocal search for the defect's structures."]}}